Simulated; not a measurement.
{"material": "amorphous In₃₈Zn₃₄Hf₂₈ oxide", "nominal_atomic_percent": {"Hf": 11.34, "In": 15.38, "O": 59.51, "Zn": 13.77}, "how_its_cells_were_made": "The learned potential PET-MAD-S 1.6 cooled 6 melts of about 102 atoms (starting temperature 3800 to 4400 K) at 85 to 250 K/ps, with its pressure corrected to DFT's, to 45% of their starting temperature, and then to 300 K in a few ps. VASP, in r²SCAN+rVV10 without spin, then relaxed each glass's atoms and volume at 0 K. Springs kept the hot anions from pairing. So fast a quench leaves more disorder than a real glass has, and the composition may really crystallise or unmix.", "cell": "Number 3 of 6. One cell's values scatter about the glass's.", "atoms_in_the_cell": {"Hf": 12, "In": 16, "O": 62, "Zn": 14}, "structure": {"method": "A learned potential's quench, last relaxed in r²SCAN+rVV10 by our DFT code.", "cubic_cell_side_angstrom": 10.996, "positions_angstrom": {"Hf": [[10.63, 2.34, 9.62], [9.64, 7.18, 6.56], [10.35, 7.37, 3.28], [7.62, 5.42, 1.49], [3.8, 0.21, 6.39], [6.94, 0.98, 3.81], [2.2, 2.5, 0.34], [7.04, 7.54, 9.11], [0.81, 1.83, 6.17], [10.97, 5.12, 1.15], [10.11, 10.66, 3.78], [7.32, 8.63, 3.63]], "In": [[2.23, 10.76, 9.14], [2.11, 7.79, 4.8], [7.85, 2.21, 0.83], [0.25, 4.74, 5.03], [6.63, 1.95, 6.84], [6.66, 10.68, 9.14], [4.86, 3.3, 1.72], [8.89, 8.51, 0.62], [2.07, 8.37, 1.01], [5.03, 10.92, 0.91], [3.28, 3.75, 5.05], [5.17, 7.74, 6.49], [7.6, 4.62, 5.24], [2.4, 0.41, 3.25], [3.06, 7.59, 8.46], [10.96, 8.37, 9.49]], "O": [[3.19, 7.2, 6.45], [2.7, 1.65, 4.99], [10.5, 5.26, 3.14], [7.05, 3.9, 7.43], [5.93, 9.3, 10.72], [10.8, 0.19, 5.52], [6.05, 8.92, 5.13], [9.97, 4.2, 9.34], [4.01, 3.46, 10.7], [0.19, 6.46, 10.65], [9.23, 9.05, 6.77], [0.19, 6.97, 5.18], [3.7, 6.9, 0.77], [7.91, 0.43, 7.59], [0.33, 10.11, 8.5], [5.51, 0.74, 5.33], [6.03, 1.64, 2.15], [6.39, 1.15, 10.58], [3.6, 9.65, 7.67], [3.58, 0.75, 10.53], [7.42, 2.54, 4.97], [9.04, 9.14, 2.58], [6.42, 9.02, 7.84], [6.55, 3.93, 0.67], [8.63, 8.8, 9.66], [3.1, 9.99, 4.8], [8.13, 10.47, 4.56], [1.12, 6.99, 2.22], [0.02, 2.71, 4.46], [4.34, 4.44, 3.31], [2.3, 1.08, 7.43], [9.3, 6.71, 1.56], [7.03, 6.68, 10.91], [5.92, 5.91, 5.67], [6.46, 7.31, 2.4], [2.55, 5.63, 8.94], [1.04, 0.97, 10.51], [0.39, 9.09, 3.78], [0.1, 6.98, 7.92], [9.42, 5.02, 6.14], [3.18, 1.94, 2.04], [7.08, 4.93, 3.3], [8.16, 6.52, 7.91], [1.39, 3.76, 6.54], [2.06, 4.59, 1.14], [10.93, 9.2, 0.51], [6.06, 10.14, 2.74], [1.52, 3.26, 9.5], [3.83, 7.41, 3.62], [2.16, 5.35, 4.41], [4.23, 3.59, 6.92], [8.77, 1.26, 2.7], [5.17, 1.0, 8.03], [2.19, 8.71, 9.95], [0.42, 0.58, 2.51], [9.3, 1.2, 10.7], [3.28, 9.92, 1.9], [9.07, 4.09, 1.17], [0.23, 2.99, 0.9], [8.64, 7.37, 4.56], [10.49, 1.8, 7.74], [5.2, 6.71, 8.44]], "Zn": [[9.91, 10.81, 7.42], [2.66, 3.82, 8.05], [10.42, 2.5, 2.65], [8.71, 4.58, 8.05], [2.8, 5.78, 2.6], [4.45, 9.23, 3.5], [3.23, 5.35, 10.7], [7.51, 9.86, 6.38], [4.81, 2.04, 9.63], [5.42, 7.68, 0.73], [10.72, 0.12, 0.64], [0.55, 5.39, 9.04], [5.41, 5.0, 7.45], [5.37, 6.08, 3.76]]}}, "density": {"method": "The volume that VASP's r²SCAN+rVV10 gave after the learned potential's quench.", "known_error": "It was 4% from the measured density (root mean square) in 45 oxide glasses and dense films.", "g_per_cm3": 7.35}, "thermal_conductivity": {"method": "Calculated by the harmonic theory of Allen and Feldman, in r²SCAN+rVV10 without spin, by our plane-wave PAW DFT code. That relaxed the cell's atoms again at its volume, to 0.003 eV/Å, and found its force constants by perturbation theory, at 500 eV and Γ. They were interpolated to 4×4×4 wavevectors, with the long-ranged forces of the Born charges. A mode's diffusivity sums its couplings to the others by the heat flux, and we gave that sum's delta function a Gaussian's standard deviation of 0.94 meV, which is four spacings of the lower half of the modes. The modes have Bose–Einstein statistics, and the structure is frozen at every temperature. Anharmonicity, the long free paths of sound waves, any electrons' heat and a film's interfaces are left out.", "known_error": "It usually reads low, and it failed its check on films. For about 55 bulk oxide glasses at room temperature, it gave a median 0.8 of the measured value, and 0.65 to 1.1 for eight in ten. About a quarter of those were measured as diffusivities, which we multiplied by our own heat capacities. For 19 oxide and nitride films the median was 0.8 too, but that range was 0.5 to 1.6, and it predicted the changes between one laboratory's films no better than assuming none. In–Zn and In–Ga–Zn oxides read 0.45 to 0.75, and no oxide of Hf or Zr could be checked. Other temperatures are nearly unchecked, and the cold values can be much lower still, as Si₃N₄'s was at 100 K.", "at_300_k_w_per_m_k": 0.792, "along_x_y_and_z_at_300_k_w_per_m_k": [0.756, 0.785, 0.835], "by_temperature_w_per_m_k": {"100 K": 0.438, "150 K": 0.576, "200 K": 0.675, "250 K": 0.744, "300 K": 0.792, "400 K": 0.85, "500 K": 0.882, "600 K": 0.901}}, "dielectric_response": {"method": "Perturbation theory in r²SCAN+rVV10 by our DFT code, on a shifted 2×2×2 mesh, with the ions' part from the harmonic modes at Γ. One soft mode can dominate that part in a cell.", "known_error": "These weren't themselves checked against measurements. In 356 oxide cells both constants were a median 2% above those of a method in VASP, whose static constant erred by about 25% against measured oxides. That one was 1.6 to 1.8 times too high for five of nine films with much La or Zr, and only 0.4 to 0.6 of the four highest measured constants, those of Nb₂O₅, SrTa₂O₆, LaLuO₃ and a bismuth borate.", "electronic_dielectric_constant": 4.29, "static_dielectric_constant": 20.5, "mean_born_charges_e": {"Hf": 4.82, "In": 3.29, "O": -2.27, "Zn": 2.17}}, "notes_on_the_results": {"remarks": ["1 of the 6 melts showed Bragg peaks at first, and ended amorphous only when cooled again, faster."]}, "run_times": ["r²SCAN+rVV10 relaxation, perturbation theory with a field and Allen–Feldman sums in our DFT code (104 atoms): 828 s on 16 vCPUs (AMD EPYC)."]}